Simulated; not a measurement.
{"formula": "K5AuBr4", "space_group": "C2/m", "property": "Mössbauer parameters", "of": {"nucleus": "197Au"}, "method": {"name": "r²SCAN+rVV10", "program": "dft", "known_error": "Those of linear gold(I) were 11 to 38% too small, and those of square-planar gold(III) up to 1.9 mm/s off, most of all where the measured one is near zero."}, "notes": ["Spin–orbit coupling is left out, which can move the gradients at and beside Au. In our tests it moved some heavy elements' by next to nothing, and Bi's in Bi₂Se₃ by over half.", "The line was fitted to shifts from −1.47 to +2.45 mm/s, so one outside that range may be further off.", "The remaining notes are on the crystal's structure and ground state.", "In our tests on compounds of Rh, Ir, Pd, Pt or Au with oxygen or a halogen, the gap in r²SCAN+rVV10 was typically 30 to 50% narrower than HSE06's, which may itself be too wide.", "With spin–orbit coupling a gap in r²SCAN+rVV10 is usually too narrow, so it needn't be nearer the real one than the gap without."], "structure": {"cell": {"a": 15.393, "b": 4.618, "c": 11.366, "beta": 119.62}, "sites": [["K", "2a", 0, 0, 0], ["K", "4i", 0.2006, 0, 0.8021], ["K", "4i", 0.3981, 0, 0.6014], ["Au", "2c", 0, 0, 0.5], ["Br", "4i", 0.2009, 0, 0.2992], ["Br", "4i", 0.4008, 0, 0.1006]], "relaxed_in": "r²SCAN+rVV10", "starting_structure": "a calculated one from the Alexandria database"}, "values": {"sites": {"Au": {"isomer_shift_mm_per_s": null, "quadrupole_splitting_mm_per_s": -0.08, "Vzz_1e21_V_per_m2": -0.68, "asymmetry": 0.67, "Vzz_axis": "along b"}}}, "ground_state": {"method": "r²SCAN+rVV10", "program": "dft", "energy_above_hull_meV_per_atom": 30, "magnetic_order": "none"}, "notes_on_the_results": {"notes": ["The parameters are for atoms at rest. Velocities are for the γ ray of 77.3 keV. The splitting has the sign of eQVzz, for the ground level's tabulated quadrupole moment Q of +547 mb (Stone, IAEA, INDC(NDS)-0833, 2021).", "At Au the isomer shift comes out as +8.74 mm/s.", "By Löwdin's projections in the DFT code, Au's d orbitals hold 9.96 electrons, and dxy + dx²−y² − (dxz + dyz)/2 − dz² is 0.00, with z along the axis of Vzz. These counts move charge from anions to cations, so they compare only between sites with like neighbours, and to about 0.03 electron. A positive imbalance makes Vzz more positive, but uneven p orbitals, which aren't counted, often outweigh it.", "The isomer shift is against a source in Pt, from the density at the nucleus by a straight line that is fitted to the measured shifts of 12 sites. It misses those by nearly a fifth of their range, so the shift isn't given as a value."]}, "run_times": {"this_property": ["r²SCAN+rVV10 single point with electric field gradients (10 atoms, 108 k-points): 34 s on 4 vCPUs (Intel Xeon).", "r²SCAN+rVV10 single point (10 atoms, 108 k-points): 10 s on 16 vCPUs (AMD EPYC).", "Together these used 4.9 vCPU-minutes."]}}